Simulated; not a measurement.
{"formula": "K3AcBi2S6", "space_group": "C2/m", "property": "spin–orbit splittings at the band edges", "method": {"name": "r²SCAN with spin–orbit coupling", "program": "dft", "known_error": "In our tests on 11 semiconductors with no atom heavier than tellurium, r²SCAN's split-off energies were typically 5% under the measured ones (in Carrier and Wei, arXiv:cond-mat/0403409), while its gaps are usually too narrow, and its spin splittings have had only one test against measurement (Sakano et al., arXiv:1205.3005)."}, "notes": ["The bands, and so the gap, were made self-consistent with spin–orbit coupling, with no atom moved.", "The crystal has an inversion, which with time reversal keeps every level twofold, so no band's spins are split.", "Coordinates of k are in the reciprocal axes of the conventional cell.", "The remaining notes are on the crystal's structure and ground state.", "Without spin–orbit coupling, the gap in r²SCAN+rVV10 of a compound of Pb, Bi or Po can be far wider than the real one, as it is in PbTe and Bi₂Te₃.", "With spin–orbit coupling a gap in r²SCAN+rVV10 is usually too narrow, so it needn't be nearer the real one than the gap without."], "structure": {"cell": {"a": 7.283, "b": 12.619, "c": 7.725, "beta": 108.37}, "sites": [["K", "2a", 0, 0, 0], ["K", "4g", 0, 0.3337, 0], ["Bi", "4h", 0, 0.1668, 0.5], ["Ac", "2d", 0, 0.5, 0.5], ["S", "4i", 0.2262, 0, 0.7158], ["S", "8j", 0.2447, 0.3269, 0.7152]], "relaxed_in": "r²SCAN+rVV10", "starting_structure": "a calculated one from the Alexandria database"}, "values": {"r²SCAN_gap_without_the_coupling_eV": 2.75, "r²SCAN_gap_with_the_coupling_eV": 2.06, "valence_top_at": "Γ", "conduction_bottom_at": "zone-boundary point k = (0, 0, 0.5)", "valence_spin_splitting_meV": 0, "valence_spin_splitting_coefficient_α_eV_Å": 0, "conduction_spin_splitting_meV": 0, "conduction_spin_splitting_coefficient_α_eV_Å": 0}, "ground_state": {"method": "r²SCAN+rVV10", "program": "dft", "energy_above_hull_meV_per_atom": 0, "magnetic_order": "none"}, "notes_on_the_results": {"notes": ["Without the coupling, neither edge is a threefold level that lies clear of the other bands, so no split-off energy is given."]}, "run_times": {"this_property": ["r²SCAN single point, 2 runs (12 atoms): 17 s (30 k-points) and 40 s (5×5×5 k-mesh) on 4 vCPUs (Intel Xeon).", "r²SCAN single point with band energies (12 atoms, 30 k-points, bands at 76 k-points): 18 s on 16 vCPUs (Intel Xeon).", "r²SCAN single point with band energies, 2 runs (12 atoms, 30 k-points): 28 s (bands at 28 k-points) and 40 s (bands at 27 k-points) on 4 vCPUs (Intel Xeon).", "r²SCAN+SOC single point with band energies (12 atoms, 30 k-points, with a search for the band edges over many further k-points): 9.3 min on 16 vCPUs (Intel Xeon).", "Together these used 2.7 vCPU-hours."]}}